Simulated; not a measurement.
{"property": "adsorption energy", "adsorbate": "iPrOH", "adsorbate_name": "isopropanol", "adsorbate_formula": "C3H8O", "surface": "bare RuAl(110)", "series": ["Adsorption of water and the alcohols, ROH, on bare RuAl(110), changing the group R", "Adsorption of iPrOH on bare silicides and aluminides, changing the compound"], "definition": "The energy of the slab with one adsorbate, less those of the relaxed clean slab and the free adsorbate, so that a negative one means binding. It has no zero-point, thermal or spin–orbit term.", "method": "Plane-wave PAW DFT, with a dipole correction and Gaussian smearing of 0.2 eV, extrapolated to none. r²SCAN+rVV10 relaxed the slabs at a cutoff of 570 eV with a shifted 2×2 mesh, and their energies are single points with a Γ-centred 3×3 mesh. rev-vdW-DF2 and vdW-DF2 each relaxed the lowest structure and its references again, with no search of its own (so a looser form may be lower in it) and with the slab scaled to its own lattice, at 510 eV (570 for vdW-DF2). The free adsorbate is in a box, at Γ with 0.01 eV of smearing, relaxed from a conformer that the learned potential OrbMol chose. The DFT code's cutoffs are the middle of a smooth edge, and its single points have its search for lower electronic states. The slab's runs have no spin, though r²SCAN+rVV10 would lower the clean one's free energy at this smearing by 0.04 eV by making it magnetic, which is probably an artefact.", "slab": "The slab was cut from the bulk crystal, with 4 atomic layers. The lowest 2 are held at the bulk's places. Its cell has 32 Ru and 32 Al, and one adsorbate on one side, which is 1.00 per nm².", "search": "The learned potential PET-MAD with D3 and another learned potential proposed poses from 240 starts and 48 further moves. DFT took a few steps in 10 trials, and went on to relax 4. The search was for the whole molecule, and didn't look for its reactions, whose products may lie much lower. Starts were put in contact, so a barrier may lie between the gas and a structure here.", "known_errors": "Against 16 measured energies of NH₃ and small organic molecules on Cu, Ag, Au and Pt, r²SCAN+rVV10 failed our check. It missed them by 0.22 eV on average (31% of their mean), always binding too strongly, and changes between like cases by 0.22 eV (42%). The other methods' errors in the energies were 11% in rev-vdW-DF2, 34% in vdW-DF2 and 55% in RPBE (4 cases). Against the RPA on its own structures, on Cu, Ru, Mo and TiN, r²SCAN+rVV10 bound molecules more strongly by 0.42 eV on average (44%, in 38 cases), and atoms and radicals by 0.45 eV (12%, in 17). rev-vdW-DF2 did so by 21% and 13%. In 70 random cases, two searches that were at least as thorough as this one differed by over 0.05 eV in five (by up to 1.2 eV, or about 50%), and in a sixth only one of them found a minimum with the molecule whole. So a lower structure is missed in a few per cent or more. In 25 cases, 1.3 to 2 times the area moved the energy by 0.02 eV on average (1%), and 0.19 at most. On ten metallic faces two more held layers moved CO's and O's energies by 0.06 eV on average (2%), and by 0.13 at most.", "adsorption_energy_eV": {"r²SCAN+rVV10": -1.01, "rev-vdW-DF2": -0.87, "vdW-DF2": -0.64}, "agreement": "The 3 functionals agree on the sign. They span 0.37 eV, or 37% of r²SCAN+rVV10's value.", "log10_of_the_desorption_rate_per_s": {"about": "Only an estimate, which takes the binding energy for the barrier. Its prefactor of 1e16 per second is assumed, and could be off by two or three powers of ten. Each 0.1 eV of error in the energy is about another, and r²SCAN+rVV10 mostly binds too strongly, so the true rate is probably higher, and may lie outside the range. A reaction may come first.", "150 °C": {"r²SCAN+rVV10": 4, "range_over_the_functionals": [4, 8]}, "300 °C": {"r²SCAN+rVV10": 7, "range_over_the_functionals": [7, 10]}}, "in_r²SCAN+rVV10": {"geometry": {"about": "A bond here is a distance within 0.4 Å of the sum of two covalent radii, or 0.3 Å with H.", "binding": "Its O is bonded to 1 Ru of the surface.", "bonds_to_the_surface": {"adsorbate O (which had bonds to 1 C and 1 H) to surface Ru": {"ang": [2.26], "bond_index_ICOBI": [0.2]}}, "height_of_its_lowest_O_over_the_outermost_Al_and_Ru_ang": 2.37, "its_most_changed_bonds_free_and_adsorbed_ang": {"C–O": [[1.432, 1.456]], "C–H": [[1.09, 1.108], [1.092, 1.091], [1.092, 1.091], [1.09, 1.09]]}, "angles_free_and_adsorbed_deg": {"at its bonded O": [[108.0], [108.8]]}, "largest_move_in_the_slab_but_for_H_ang": {"Ru": 0.1}, "shortest_distance_to_its_periodic_images_ang": 7.04}, "parts_of_the_energy_eV": {"straining_the_slab": 0.04, "straining_the_adsorbate": 0.03, "joining_the_two_in_those_shapes": -1.08}, "rVV10's_term_within_the_whole_eV": -0.32, "bader_charges_e": {"net_on_the_adsorbate's_atoms": 0.02, "at_its_closest_bonds_before_and_after": {"adsorbate O (which had bonds to 1 C and 1 H)": [-1.11, -1.12], "surface Ru": [-1.84, -1.59]}}, "dipole_of_the_free_adsorbate_debye": 1.6, "work_function_clean_and_covered_eV": [4.82, 3.78], "d_band_centre_of_the_clean_site_from_the_fermi_level_eV": {"Ru": -0.92}, "other_relaxed_structures": [{"binding": "Its O is bonded to 1 Ru of the surface.", "closest_bonds": ["adsorbate O (which had bonds to 1 C and 1 H) to surface Ru, 2.27 Å"], "energy_from_the_same_zero_eV": -0.97}, {"binding": "Its O is bonded to 1 Al of the surface.", "closest_bonds": ["adsorbate O (which had bonds to 1 C and 1 H) to surface Al, 2.13 Å"], "energy_from_the_same_zero_eV": -0.81}], "structure": {"about": "In Å, from the slab's nearest atom, with z along the outward normal.", "cell_ang": [[11.907, 0.0, 0.0], [-5.954, 8.42, 0.0], [0.0, 0.0, 27.0]], "adsorbate": ["C -0.77 0.11 3.21", "C -2.13 0.75 3.24", "C -2.75 0.77 4.62", "O -2.99 -0.03 2.36", "H -0.81 -0.93 3.55", "H -0.35 0.12 2.19", "H -0.07 0.67 3.84", "H -2.08 1.77 2.83", "H -3.74 1.22 4.60", "H -2.83 -0.24 5.02", "H -2.13 1.36 5.30", "H -3.91 0.23 2.51"], "nearest_atoms_of_the_slab": ["Ru 0.00 0.00 0.00", "Ru -2.96 0.00 0.10", "Al -1.49 2.12 -0.05", "Al -4.47 2.10 -0.02", "Ru -5.99 0.01 -0.02", "Al -1.49 -2.12 -0.03", "Al -4.48 -2.09 -0.02", "Al 1.48 2.10 -0.01", "Al 1.49 -2.10 -0.01", "Ru -2.99 4.21 -0.02"]}}, "as_the_other_functionals_relaxed_it": {"rev-vdW-DF2": {"lattice_longer_by_percent": 0.5, "bond_from_its_O_to_Ru_ang": 2.28}, "vdW-DF2": {"lattice_longer_by_percent": 2.7, "bond_from_its_O_to_Ru_ang": 2.43}}, "orbital_levels_from_the_vacuum_eV": {"about": "An empty level within 1.2 eV of the vacuum is left out.", "r²SCAN+rVV10": {"free_adsorbate": {"highest_filled": -6.49}}}, "runs_below": "They are those on the slab with its adsorbate, and any that ran out of memory. The references' had like inputs, and are left out with their warnings. The first steps were stopped after six on purpose, which the DFT code can call a failure.", "run_times": ["relaxations with a learned potential, and not DFT (76 atoms): 27 s on one shared H100.", "search for poses with the learned potential PET-MAD-S 1.6.0 and D3 (76 atoms): 970 s on 16 vCPUs (AMD EPYC).", "r²SCAN+rVV10 first steps from several poses in the DFT code, 3 runs (76 atoms): 574 to 991 s each on 8 vCPUs (AMD EPYC, Intel Xeon).", "r²SCAN+rVV10 relaxation, 2 runs (76 atoms): 44 to 54 s each on 8 vCPUs (AMD EPYC).", "r²SCAN+rVV10 single point, 4 runs (76 atoms): 224 to 822 s each on 8 vCPUs (AMD EPYC, Intel Xeon).", "rev-vdW-DF2 relaxation (76 atoms): 245 s on 8 vCPUs (Intel Xeon).", "rev-vdW-DF2 single point (76 atoms): 76 s on 8 vCPUs (Intel Xeon).", "vdW-DF2 relaxation (76 atoms): 167 s on 8 vCPUs (AMD EPYC).", "vdW-DF2 single point (76 atoms): 85 s on 8 vCPUs (AMD EPYC)."]}